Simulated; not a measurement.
{"formula": "Bi2O2S", "space_group": "C2/c", "property": "lattice thermal conductivity", "of": {"temperature_K": 300}, "method": {"name": "harmonic phonons by finite displacements in r²SCAN", "program": "Our DFT code for the forces and phonopy 4.13 for the interpolation, with our own scripts for the force constants and sums", "known_error": "In our tests of r²SCAN, 11 of 136 crystals with a measured structure had an imaginary mode, and in 7 crystals whose lowest mode was at 20i to 73i cm⁻¹, VASP's lay within 9 cm⁻¹ of it."}, "notes": ["Wavevectors q are in the reciprocal axes of the conventional cell.", "The vibrations are calculated without spin–orbit coupling, which can shift them with such heavy atoms.", "The remaining notes are on the crystal's structure and ground state.", "Without spin–orbit coupling, the gap in r²SCAN of a compound of Pb, Bi or Po can be far wider than the real one, as it is in PbTe and Bi₂Te₃.", "With spin–orbit coupling a gap in r²SCAN is usually too narrow, so it needn't be nearer the real one than the gap without."], "caution": "The crystal's structure or ground state is in some doubt; see the notes after the results.", "values": {"conductivity_W_per_m_K": null}, "structure": {"cell": {"a": 9.629, "b": 7.86, "c": 6.748, "beta": 127.72}, "sites": [["Bi", "8f", 0.1547, 0.1537, 0.1722], ["O", "8f", 0.1282, 0.091, 0.5052], ["S", "4e", 0, 0.6383, 0.25]], "relaxed_in": "r²SCAN", "starting_structure": "a calculated one from the Alexandria database"}, "ground_state": {"method": "r²SCAN", "program": "our DFT code", "energy_above_hull_meV_per_atom": 124, "magnetic_order": "none"}, "notes_on_the_results": {"notes": ["No conductivity was calculated, since the Boltzmann equation needs every phonon to be real.", "There are imaginary modes at 4 of the 6 wavevectors that were calculated. The lowest calculated mode is 64i cm⁻¹ at q = (1/2, 1/2, 0). It has 40% of its kinetic energy on S, 33% on O and 27% on Bi. So the crystal would distort at 0 K, unless zero-point motion prevents it. Heat can make such a structure stable, which harmonic phonons can't show.", "The remaining notes are on the crystal's structure and ground state.", "The crystal lies 124 meV per atom above another structure of this formula, one from the Materials Project in space group Pnnm."]}, "run_times": {"this_property": ["Our DFT code, r²SCAN single point, 17 runs (10 atoms, 128 k-points): 23 to 46 s each on 4 vCPUs (Intel Xeon), summing to 11 min.", "Our DFT code, r²SCAN single point, 56 runs (20 atoms, 64 k-points): 13 to 33 s each on 16 vCPUs, summing to 20 min.", "Our DFT code, r²SCAN DFPT permittivity and Born charges with their ground state (10 atoms, 80 k-points, further k-points of its own for the field's response): 63 s on 16 vCPUs (Intel Xeon).", "phonopy, phonon spectrum and thermal properties from given force constants (10 atoms): 3 s on 4 vCPUs (AMD EPYC).", "phonopy, phonon density of states from given force constants (10 atoms): 2 s on 4 vCPUs (AMD EPYC).", "Together these used 6.4 vCPU-hours."]}}